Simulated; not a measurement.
{"formula": "ZrGaAl", "space_group": "P-6m2", "property": "plasma frequency and Fermi velocity", "method": {"name": "r²SCAN", "program": "The DFT code and BoltzTraP2 26.3.1", "known_error": "In our tests on 28 metals, its plasma frequencies missed the measured ones by 13% in the median and were mostly too high, most of all in the magnets Fe and FeSn, at 1.7 and 2.6 times the measured."}, "notes": ["BoltzTraP2 interpolated the bands from 728 irreducible k-points. The sums over the Fermi surface are at 300 K, without spin–orbit coupling. The plasma frequency is Drude's, unscreened. All electrons are taken to have one mean free path λ, which isn't calculated. Correlations that make electrons heavier are left out."], "caution": "The crystal's structure or ground state is in some doubt; see the notes after the results.", "values": {"plasma_frequency_eV": 3.22, "rms_fermi_velocity_1e5_m_per_s": 5.75, "resistivity_times_mean_free_path_1e-16_ohm_m2": 27.9, "lowest_plasma_frequency_eV": 2.94, "highest_plasma_frequency_eV": 3.71, "resistivity_times_mean_free_path_along_best_axis_1e-16_ohm_m2": 21.8, "resistivity_times_mean_free_path_along_worst_axis_1e-16_ohm_m2": 32.5}, "structure": {"cell": {"a": 4.161, "c": 3.584}, "sites": [["Zr", "1a", 0, 0, 0], ["Ga", "1d", "1/3", "2/3", 0.5], ["Al", "1f", "2/3", "1/3", 0.5]], "relaxed_in": "r²SCAN", "starting_structure": "a calculated one from the Alexandria database"}, "ground_state": {"method": "r²SCAN", "program": "dft", "energy_above_hull_meV_per_atom": 104, "magnetic_order": "none"}, "notes_on_the_results": {"notes": ["The plasma frequency is 2.94 eV in the ab plane and 3.71 along c, with a root mean square of 3.22. On their own k-mesh, these sums have 0.21 states per eV and atom at the Fermi level.", "The resistivity times λ is 32.5 × 10⁻¹⁶ Ω m² in the ab plane and 21.8 along c, with a harmonic mean of 27.9.", "The remaining notes are on the crystal's structure and ground state.", "The crystal lies 104 meV per atom above another structure of this formula, one built by analogy with a form of ScGaAl, in space group Pnma."]}, "run_times": {"this_property": ["r²SCAN single point with band energies, 5 runs (3 atoms, 1,100 k-points): from 8 s (bands at 112 k-points) to 22 s (bands at 320 k-points) on 4 vCPUs (Intel Xeon), summing to 67 s.", "BoltzTraP2, band interpolation and Boltzmann transport, 3 runs (3 atoms, 3 bands): from 5 s (112 irreducible k-points) to 7 s (728 irreducible k-points) on 4 vCPUs (AMD EPYC), summing to 18 s.", "Together these used 5.7 vCPU-minutes."]}}